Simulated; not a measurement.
{"formula": "HfTaN", "space_group": "P4/nmm", "property": "surface energy and work function", "of": {"face": "(1 0 0)", "termination": "HfTaN, with HfTaN at 1.65 Å beneath it as cut"}, "method": {"name": "r²SCAN on a slab", "program": "dft", "known_error": "In our r²SCAN tests, work functions were 0.2 eV too low on average and up to 0.7 (37 faces of 16 crystals), and five elements' mean surface energies within 21% of measurement; compounds' are untested."}, "notes": ["The surface stress is rough: in our test on one face of a metal, it went from 0.8 to 1.9 N/m with the mesh and the thickness.", "The slab is bare and stoichiometric. A learned potential (PET-OMat) chose its cut and starting positions, from which r²SCAN relaxed it. A reconstruction may have been missed, and no other thickness was tried.", "The values leave out spin–orbit coupling."], "structure": {"origin_choice": 2, "cell": {"a": 3.303, "c": 7.74}, "sites": [["Hf", "2c", 0.25, 0.25, 0.1488], ["Ta", "2c", 0.25, 0.25, 0.5876], ["N", "2c", 0.25, 0.25, 0.8664]], "relaxed_in": "r²SCAN", "starting_structure": "a calculated one, made by putting other elements into a structure from the Materials Project or the Crystallography Open Database and relaxing it with the learned potential PET-OMat", "slab": {"atoms": 30, "thickness_A": 16.5, "surface_cell": {"a": 3.3, "b": 7.74, "gamma": 90.0}}}, "values": {"surface_energy_J_per_m2": 2.56, "work_function_eV": 3.4, "tensile_surface_stress_averaged_over_directions_N_per_m": 2.8, "outer_atoms_move_out_from_slab_middle_A": {"N": -0.24, "Hf": -0.24, "Ta": 0.1}}, "ground_state": {"method": "r²SCAN", "program": "dft", "energy_above_hull_meV_per_atom": 48, "magnetic_order": "none"}, "notes_on_the_results": {"notes": ["The cut breaks 15.6 Hf–Hf (3.28 to 3.30 Å), 15.6 Hf–N (2.34 Å), 15.6 Hf–Ta (3.10 Å) and 15.6 Ta–Ta (2.70 to 3.30 Å) bonds per nm², for the two new faces together.", "Another cut of this face gives 2.69 J/m²."]}, "run_times": {"this_property": ["The learned potential PET-OMat, first guess at the structure, which DFT may not use (6 atoms): 7 s on 4 vCPUs (Intel Xeon).", "The learned potential PET-OMat, screening and relaxations of candidate slabs, 3 runs (at most 112 atoms): from 31 s (1 face) to 96 s (14 faces) on 16 vCPUs (Intel Xeon), summing to 2.7 min.", "r²SCAN relaxation in a fixed cell (12 atoms, 121 k-points, cell with vacuum, 5 steps): 7 s on 16 vCPUs (AMD EPYC).", "r²SCAN single point, 3 runs: from 26 s (12 atoms, 289 k-points, cell with vacuum) to 39 s (6 atoms, 2,618 k-points) on 4 vCPUs, summing to 1.7 min.", "r²SCAN relaxation in a fixed cell, 3 runs (cell with vacuum): from 41 s (30 atoms, 55 k-points, 5 steps) to 3.8 min (60 atoms, 30 k-points, 7 steps) on 16 vCPUs, summing to 5.3 min.", "r²SCAN single point, 4 runs: from 16 s (12 atoms, 1,260 k-points) to 87 s (60 atoms, 63 k-points, cell with vacuum) on 16 vCPUs, summing to 3.5 min.", "r²SCAN single point (6 atoms, 2,380 k-points): 38 s on 4 vCPUs (Intel Xeon).", "Together these used 3.3 vCPU-hours.", "These runs were for 4 cuts of its faces together."]}}